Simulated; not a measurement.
{"formula": "SrCaTi2O6", "space_group": "Cmcm", "property": "large polarons", "method": {"name": "r²SCAN, by Fröhlich's model and Feynman's solution of it, from the band masses, the Born charges and the vibrations at Γ", "program": "dft", "known_error": "In our tests on six simple semiconductors and halides, the electrons' coupling lay within 20% of the value that follows from measurements in five (listed by Devreese, arXiv:cond-mat/0004497) and was half of it in CuCl (whose measured phonon we took from memory), and holes, edges of d or f bands and compounds of Pb, Bi or Po weren't tested."}, "notes": ["Masses are in electron masses, at the polar phonons' energy from each band edge, and α is the Fröhlich coupling. The model leaves out short-range forces, which can trap a carrier whatever its α.", "Here k is in the reciprocal vectors of the cell that is given.", "The remaining notes are on the crystal's structure and ground state.", "The gap in r²SCAN is typically 20 to 30% too narrow, by our tests."], "caution": "Some of these results are doubtful; see the notes after them.", "values": {"electron_frohlich_coupling": null, "electron_polaron_binding_meV": null, "electron_polaron_mass_m_e": null, "hole_frohlich_coupling": null, "hole_polaron_binding_meV": null, "hole_polaron_mass_m_e": null, "mean_longitudinal_polar_phonon_meV": null}, "structure": {"cell": {"a": 7.717, "b": 7.737, "c": 7.742}, "sites": [["Sr", "4c", 0, 0.0093, 0.25], ["Ca", "4c", 0, 0.5115, 0.25], ["Ti", "8d", 0.25, 0.25, 0], ["O", "8e", 0.2229, 0, 0], ["O", "8f", 0, 0.2815, 0.0389], ["O", "8g", 0.2105, 0.7424, 0.25]], "relaxed_in": "r²SCAN", "starting_structure": "a calculated one from the Materials Project"}, "ground_state": {"method": "r²SCAN", "program": "dft", "energy_above_hull_meV_per_atom": 15, "magnetic_order": "none"}, "notes_on_the_results": {"notes": ["A vibration at Γ is imaginary, at 112i cm⁻¹, so the crystal would distort. That vibration's kinetic energy is 52% O and 41% Ti.", "ε∞ is 5.66. What follows is for the undistorted crystal, and leaves out any vibration that stays imaginary with the long wave's own field. By the others, 1/ε∞ − 1/ε₀, as a mean over directions, is 0.183, which is over 1/ε∞, as it can be only in an unstable crystal. The longitudinal polar modes that screen most lie between 59 and 97 meV. Of all this, only ε∞ counts as a value.", "Electrons, at Γ: the conductivity mass is 0.75, and α uses ⟨√m⟩² = 0.90, over 2 bands. Summed over the polar modes, α is 2.44, and with a mean phonon of 76 meV the length √(ħ/2mω) is 7.4 Å. The polaron is bound by 193 meV, and its mass is 1.3. With the band's anisotropy, the coupling is taken to add to the polaron's mass as α = 2.80 would in a round band. The bands' mixing, which is left out, would make the polaron heavier. By direction and band, the masses run from about 0.51 to 2.6 or more, so one mass stands for them only roughly. At 0.45 Å⁻¹ from this edge the band is still within 0.05 eV of it, where even the heaviest fitted mass would put it 0.30 eV away. So the band is flatter along that way than the model takes it to be, or has another valley there, and these carriers' values are rough. Another valley at the zone-boundary point k = (0, 1, 0), 0.08 eV further from the gap, is left out. None of these numbers for the electrons counts as a value, since the crystal would distort.", "Holes, at a point near k = (0.33, 0, 0): the conductivity mass is 1.7, and α uses ⟨√m⟩² = 2.2. Summed over the polar modes, α is 3.83, and with a mean phonon of 76 meV the length √(ħ/2mω) is 4.8 Å. The polaron is bound by 307 meV, and its mass is 6.0. With the band's anisotropy, the coupling is taken to add to the polaron's mass as α = 4.77 would in a round band. By direction and band, the masses run from about 1.2 to 14 or more, so one mass stands for them only roughly. So heavy a carrier, with so short a length, may really be a small polaron, which this model doesn't describe. None of these numbers for the holes counts as a value, since the crystal would distort."]}, "run_times": {"this_property": ["r²SCAN DFPT Γ-point phonons, permittivity and Born charges with their ground state (20 atoms, 72 k-points, further k-points of its own for the field's response): 51 s on 16 vCPUs (AMD EPYC).", "r²SCAN single point with band energies, 2 runs (20 atoms, 36 k-points): 8 s (bands at 56 k-points) and 16 s (bands at 99 k-points) on 16 vCPUs.", "r²SCAN single point with band energies, 5 runs (20 atoms, 36 k-points): from 12 s (bands at 1 k-point) to 30 s (bands at 16 k-points) on 4 vCPUs (Intel Xeon), summing to 99 s.", "Together these used 27 vCPU-minutes."]}}